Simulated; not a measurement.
{"formula": "CuCo2FeCr8S16", "space_group": "R3m", "property": "magnetic ordering temperature, exchange couplings and magnons", "method": {"name": "r²SCAN linear response, with a classical Monte Carlo", "program": "The DFT code and UppASD 6.0.2"}, "notes": ["The spins are turned slightly, with all the electrons free to relax, and the energy is mapped on E = −Σ J e·e over pairs of unit vectors, so a positive J favours parallel spins.", "In a ferrimagnet the Curie–Weiss temperature describes only the susceptibility far above the transition, and says little about the transition itself.", "The magnons are from linear spin-wave theory without anisotropy.", "The Curie–Weiss temperature is much rougher than an ordering temperature, and can have the wrong sign where couplings compete.", "A coupling's neighbours are the number of such pairs that an atom of its first site has, on average.", "An element's sites are numbered as they come in the structure.", "The remaining notes are on the crystal's structure and ground state.", "r²SCAN's large moments can open a gap in a chalcogenide or pnictide of Fe, Co or Ni that is really a metal, as FeSe is, though a real gap may also be over twice as wide.", "r²SCAN can choose the wrong magnetic order, or give one to a crystal that really has none."], "values": {"curie_temperature_K": 262, "mean_field_temperature_K": 367, "curie_weiss_temperature_K": -279, "model_keeps_the_order": true, "magnon_bandwidth_meV": 78, "spin_wave_stiffness_meV_Å2": 341, "exchange_stiffness_pJ_per_m": 3.7, "mean_spins_with_what_they_induce_μB": {"Co1": 2.72, "Co2": 2.73, "Fe": 4.34, "Cr1": 2.86, "Cr2": 2.84, "Cr3": 2.86, "Cr4": 2.84}, "chief_couplings": [{"pair": "Cr1–Cr3", "distance_Å": 3.44, "neighbours": 3, "spins": "parallel", "J_meV": 9.5}, {"pair": "Cr3–Cr3", "distance_Å": 3.47, "neighbours": 2, "spins": "parallel", "J_meV": 7.2}, {"pair": "Cr4–Cr4", "distance_Å": 3.48, "neighbours": 2, "spins": "parallel", "J_meV": 8.4}, {"pair": "Cr4–Cr4", "distance_Å": 3.53, "neighbours": 2, "spins": "parallel", "J_meV": 4.7}, {"pair": "Cr2–Cr4", "distance_Å": 3.5, "neighbours": 3, "spins": "parallel", "J_meV": 6.2}, {"pair": "Cr2–Cr3", "distance_Å": 3.5, "neighbours": 3, "spins": "parallel", "J_meV": 4.9}, {"pair": "Co2–Cr4", "distance_Å": 4.1, "neighbours": 6, "spins": "opposed", "J_meV": -6.3}, {"pair": "Co1–Cr3", "distance_Å": 4.1, "neighbours": 6, "spins": "opposed", "J_meV": -9.0}, {"pair": "Co2–Cr2", "distance_Å": 4.11, "neighbours": 3, "spins": "opposed", "J_meV": -7.7}, {"pair": "Fe–Cr3", "distance_Å": 4.11, "neighbours": 3, "spins": "opposed", "J_meV": -14.4}, {"pair": "Fe–Cr4", "distance_Å": 4.11, "neighbours": 6, "spins": "opposed", "J_meV": -12.7}, {"pair": "Fe–Cr1", "distance_Å": 4.12, "neighbours": 3, "spins": "opposed", "J_meV": -18.3}, {"pair": "Co1–Cr4", "distance_Å": 4.11, "neighbours": 3, "spins": "opposed", "J_meV": -8.2}]}, "structure": {"cell": {"a": 7.004, "c": 34.322}, "sites": [["Cu", "3a", 0, 0, -0.0001], ["Co", "3a", 0, 0, 0.1248], ["Co", "3a", 0, 0, 0.5], ["Fe", "3a", 0, 0, 0.6251], ["Cr", "3a", 0, 0, 0.3142], ["Cr", "3a", 0, 0, 0.812], ["Cr", "9b", 0.165, 0.835, 0.3957], ["Cr", "9b", 0.1655, 0.8345, 0.8955], ["S", "3a", 0, 0, 0.1913], ["S", "3a", 0, 0, 0.4336], ["S", "3a", 0, 0, 0.6913], ["S", "3a", 0, 0, 0.9333], ["S", "9b", 0.1564, 0.8436, 0.2696], ["S", "9b", 0.1562, 0.8438, 0.7695], ["S", "9b", 0.1776, 0.8224, 0.5221], ["S", "9b", 0.1772, 0.8228, 0.0224]], "relaxed_in": "r²SCAN", "starting_structure": "a calculated one from the Alexandria database"}, "ground_state": {"method": "r²SCAN", "program": "dft", "energy_above_hull_meV_per_atom": 4, "magnetic_order": "ferrimagnetic"}, "notes_on_the_results": {"notes": ["In this calculation it is an insulator, with a gap of 0.33 eV. That is judged on a k-mesh, between whose points so narrow a gap may close. The moments on S3 (0.11 μB) and S5 (0.11 μB) count as induced, and not as spins. Induced moments are by Hirshfeld's partitioning.", "All of one atom's couplings add up to: Co1 +86.7, Co2 +52.1, Fe +157, Cr1 +94.2, Cr2 +83.5, Cr3 +80.5, Cr4 +82.2 meV. In such a sum each counts as positive where it favours this order. The model fades them out between 7 and 14 Å, and each sum is of the faded ones, though the chief couplings are given whole. In the model, parallel spins lie 72 meV per spin above this order, with the structure held.", "In the model this order is stable against every small turn, so no spiral, canting or other order lies lower.", "The response is on a k-mesh of 64 points, with a smearing of 0.05 eV.", "With the same couplings, quantum spins that all had one S would have mean-field and Curie–Weiss temperatures (S + 1)/S times as large as these classical ones. But the model's moments differ in size, and if the real spins do too, no such factor holds.", "For Cr, Mn, Fe and Ni, r²SCAN's couplings are usually too strong (judging by Alaei et al., arXiv:2504.15764). Classical spins order too low, which partly hides that in the temperature."]}, "run_times": {"this_property": ["r²SCAN single point (28 atoms, 32 k-points, spin-polarised, light settings): 35 s on 4 vCPUs (AMD EPYC).", "r²SCAN single point with exchange couplings (28 atoms, 64 k-points, spin-polarised): 7.0 min on 16 vCPUs (Intel Xeon).", "UppASD, classical Heisenberg Monte Carlo temperature scan with the model's ground state and spin waves (11 spins and 1,403 couplings per cell, supercells of some thousands of spins): 3.6 min on 2 vCPUs (AMD EPYC).", "Together these used 2.0 vCPU-hours."]}}